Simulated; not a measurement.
{"formula": "LaSnF7", "space_group": "P2_1/c", "property": "dielectric response", "method": {"name": "r²SCAN perturbation theory, at 0 K", "program": "dft", "known_error": "In our tests against measurements, in r²SCAN, electronic permittivities of main-group and closed-shell compounds were typically 4% too high (65 crystals), and static ones under 20 were 4% off (85, mostly measured at room temperature)."}, "notes": ["The indices and the reflectance, at normal incidence, hold well below the gap and above the vibrations, and the polarisability is by Clausius and Mossotti's relation. A single permittivity is a mean over directions, and the single index and the reflectance follow from the mean electronic permittivity. The principal indices are listed lowest first, and the birefringence is their spread.", "Tensors have x along a and y in the plane of a and b, and a Born tensor is that of the atom at its site's listed position, with a row for each direction of the field. An element's sites are numbered in the structure's order.", "The listed frequencies are harmonic, at Γ and transverse, with each degenerate set given once. Stability away from Γ wasn't calculated.", "The values leave out spin–orbit coupling.", "The remaining notes are on the crystal's structure and ground state.", "The gap of a halide in r²SCAN is typically 25 to 35% too narrow, by our tests."], "values": {"static_permittivity": 6.67, "electronic_permittivity": 2.18, "ionic_permittivity": 4.49, "refractive_index": 1.48, "principal_refractive_indices": [1.475, 1.475, 1.482], "birefringence": 0.007, "reflectance_below_the_gap": 0.037, "electronic_polarisability_Å3_per_formula_unit": 9.98, "static_permittivity_tensor": [[6.32, 0, 0.21], [0, 7.03, 0], [0.21, 0, 6.66]], "electronic_permittivity_tensor": [[2.19, 0, 0.01], [0, 2.18, 0], [0.01, 0, 2.18]], "born_charges_e": [{"site": "La", "mean": 4.1, "tensor": [[4.22, 0.21, 0.08], [-0.07, 4.08, 0.08], [0.02, 0.04, 3.99]]}, {"site": "Sn", "mean": 3.92, "tensor": [[3.86, -0.07, -0.02], [0.07, 3.87, -0.11], [0.05, 0.14, 4.04]]}, {"site": "F1", "mean": -1.04, "tensor": [[-1.08, -0.01, -0.43], [0.02, -0.67, 0.03], [-0.48, 0, -1.38]]}, {"site": "F2", "mean": -1.28, "tensor": [[-1.62, 0.75, -0.08], [0.84, -1.51, 0.07], [-0.04, 0.04, -0.71]]}, {"site": "F3", "mean": -1.17, "tensor": [[-1.03, -0.48, 0.43], [-0.46, -1.3, 0.54], [0.41, 0.54, -1.17]]}, {"site": "F4", "mean": -1.14, "tensor": [[-1.0, 0.44, 0.39], [0.42, -1.29, -0.52], [0.36, -0.52, -1.11]]}, {"site": "F5", "mean": -1.11, "tensor": [[-0.72, -0.19, 0.14], [-0.2, -1.28, 0.59], [0.16, 0.59, -1.34]]}, {"site": "F6", "mean": -1.1, "tensor": [[-0.76, 0.17, 0.17], [0.2, -1.25, -0.6], [0.17, -0.58, -1.3]]}, {"site": "F7", "mean": -1.19, "tensor": [[-1.88, -0.02, -0.68], [0, -0.65, -0.01], [-0.66, 0, -1.04]]}], "infrared_active_frequencies_cm-1": [62, 78, 82, 89, 99, 104, 106, 125, 125, 127, 131, 134, 135, 145, 149, 155, 155, 156, 163, 172, 173, 181, 182, 208, 213, 225, 227, 235, 240, 242, 246, 251, 255, 262, 271, 276, 282, 330, 385, 461, 462, 469, 537, 538, 539, 544, 548, 563, 601, 602, 632], "permittivity_that_each_adds": [0.06, 0.07, 0.0, 0.19, 0.01, 0.02, 0.09, 0.03, 0.07, 0.02, 0.09, 0.67, 0.0, 0.0, 0.31, 0.2, 0.0, 0.05, 0.62, 0.19, 0.0, 0.06, 0.33, 0.01, 0.11, 0.0, 0.21, 0.01, 0.01, 0.05, 0.02, 0.03, 0.02, 0.02, 0.06, 0.01, 0.0, 0.17, 0.15, 0.0, 0.0, 0.0, 0.11, 0.0, 0.15, 0.06, 0.17, 0.03, 0.0, 0.0, 0.0], "other_optical_frequencies_cm-1": [52, 59, 62, 67, 68, 77, 80, 82, 84, 99, 103, 108, 114, 127, 131, 133, 133, 139, 146, 167, 169, 170, 175, 180, 184, 197, 204, 226, 237, 238, 243, 245, 251, 257, 266, 266, 269, 281, 285, 300, 331, 399, 455, 460, 464, 465, 538, 538, 543, 544, 552, 609, 615, 621], "highest_polar_longitudinal_frequency_cm-1": 632}, "structure": {"cell": {"a": 9.32, "b": 5.746, "c": 12.536, "beta": 118.23}, "sites": [["La", "4e", 0.1889, 0.2409, 0.2645], ["Sn", "4e", 0.2734, 0.7446, 0.0424], ["F", "4e", 0.0342, 0.7387, 0.9484], ["F", "4e", 0.037, 0.6008, 0.7313], ["F", "4e", 0.2592, 0.5523, 0.1678], ["F", "4e", 0.2697, 0.0219, 0.1335], ["F", "4e", 0.2833, 0.0414, 0.4585], ["F", "4e", 0.2878, 0.5571, 0.4196], ["F", "4e", 0.4876, 0.2344, 0.363]], "relaxed_in": "r²SCAN", "starting_structure": "a calculated one from the Materials Project"}, "ground_state": {"method": "r²SCAN", "program": "dft", "energy_above_hull_meV_per_atom": 0, "magnetic_order": "none"}, "notes_on_the_results": {"notes": ["Of the 4.49 that the ions add to the mean permittivity, 0.67 comes from the vibration at 134 cm⁻¹ (kinetic energy 51% F and 40% La) and 0.62 from that at 163 cm⁻¹ (66% F and 32% La). The lowest vibration that adds 0.1 or more is at 89 cm⁻¹ (84% F), and adds 0.19. The polar vibrations' mean frequency, weighted by what each adds and taken over inverse squares, is 158 cm⁻¹. That leaves out those under 78 cm⁻¹, which together add only 0.06.", "The lowest optical vibration's kinetic energy is 76% F and 20% La, and the highest one's 83% F and 17% Sn.", "The structure's symmetry forbids piezoelectricity."]}, "run_times": {"this_property": ["r²SCAN DFPT Γ-point phonons, permittivity and Born charges with their ground state (36 atoms, 18 k-points, further k-points of its own for the field's response): 2.2 min on 16 vCPUs (AMD EPYC)."]}}